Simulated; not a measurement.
{"formula": "CoAuO2", "space_group": "R-3m", "property": "large polarons", "method": {"name": "r²SCAN+U (U = 2.3 eV on Co), by Fröhlich's model and Feynman's solution of it, from the band masses, the Born charges and the vibrations at Γ", "program": "dft", "known_error": "In our tests on six simple semiconductors and halides, the electrons' coupling lay within 20% of the value that follows from measurements in five (listed by Devreese, arXiv:cond-mat/0004497) and was half of it in CuCl (whose measured phonon we took from memory), and holes, edges of d or f bands and compounds of Pb, Bi or Po weren't tested."}, "notes": ["Spin–orbit coupling is left out. Where an edge is made of the levels of Au, other than s levels, it can change that carrier's mass severalfold, and the other values change with the mass.", "Masses are in electron masses, at the polar phonons' energy from each band edge, and α is the Fröhlich coupling. The model leaves out short-range forces, which can trap a carrier whatever its α.", "Here k is in the reciprocal vectors of the cell that is given.", "The remaining notes are on the crystal's structure and ground state.", "In a compound of low-spin Fe, Co or Ni without moments, the gap in r²SCAN+U can be too wide as well as too narrow.", "With spin–orbit coupling a gap in r²SCAN+U is usually too narrow, so it needn't be nearer the real one than the gap without."], "caution": "Some of these results are doubtful; see the notes after them.", "structure": {"cell": {"a": 2.891, "c": 18.217}, "sites": [["Co", "3a", 0, 0, 0], ["Au", "3b", 0, 0, 0.5], ["O", "6c", 0, 0, 0.3855]], "relaxed_in": "r²SCAN+U (U = 2.3 eV on Co)", "starting_structure": "a calculated one from the Materials Project"}, "values": {"electron_frohlich_coupling": 0.118, "electron_polaron_binding_meV": 8.2, "electron_polaron_mass_m_e": 0.81, "hole_frohlich_coupling": 0.119, "hole_polaron_binding_meV": 8.1, "hole_polaron_mass_m_e": 0.6, "mean_longitudinal_polar_phonon_meV": 69}, "ground_state": {"method": "r²SCAN+U", "program": "dft", "energy_above_hull_meV_per_atom": 0, "magnetic_order": "none"}, "notes_on_the_results": {"notes": ["ε∞ is 12.75 and ε₀ is 14.5, and 1/ε∞ − 1/ε₀, as a mean over directions, is 0.00914. The longitudinal polar modes that screen most lie between 36 and 86 meV.", "Electrons, at a point near k = (0, 0.34, 0.89): the conductivity mass is 0.79, and α uses ⟨√m⟩² = 0.81. Summed over the polar modes, α is 0.12, and with a mean phonon of 69 meV the length √(ħ/2mω) is 8.2 Å. The polaron is bound by 8.2 meV, and its mass is 0.81.", "Holes, at the zone-boundary point k = (0.5, 0, 0.5): the conductivity mass is 0.58, and α uses ⟨√m⟩² = 0.81. Summed over the polar modes, α is 0.12, and with a mean phonon of 68 meV the length √(ħ/2mω) is 8.3 Å. The polaron is bound by 8.1 meV, and its mass is 0.60. With the band's anisotropy, the coupling adds to the polaron's mass, to first order, as α = 0.19 would in a round band. By direction and band, the masses run from about 0.17 to 3.0 or more, so one mass stands for them only roughly.", "Each band within 0.12 eV of an edge is calculated out to 0.4 Å⁻¹ from it, and interpolated smoothly between the calculated directions. The conductivity mass is from the carriers' mean squared speed in those bands, by Boltzmann's weights. Their kT is set to two fifths of the phonons' energy, so that a parabolic band's current would be carried at that energy.", "For the coupling and the range of masses, a band is taken as a parabola in each direction, which understates α and the polaron's mass where it flattens further out. Where it doesn't reach the phonons' energy, the parabola is fitted where it comes nearest to that, and is rough. In the coupling, a split-off band counts by its Boltzmann factor at 300 K, or is left out if it's over 0.04 eV away and flat in some direction. A polaron's mass is the conductivity mass times the factor that Feynman's whole solution gives for the ellipsoid that best fits its band.", "With so narrow a calculated gap, ε∞ and a light band's mass can be far off, and the polarons' values with them."]}, "run_times": {"this_property": ["r²SCAN+U DFPT Γ-point phonons, permittivity and Born charges with their ground state (4 atoms, 432 k-points, further k-points of its own for the field's response): 77 s on 4 vCPUs (AMD EPYC).", "r²SCAN+U single point with band energies, 6 runs (4 atoms, 1,024 k-points): from 6 s (bands at 1 k-point) to 10 s (bands at 197 k-points) on 4 vCPUs (AMD EPYC), summing to 44 s.", "r²SCAN+U single point with band energies, 4 runs (4 atoms, 1,024 k-points): from 5 s (bands at 12 k-points) to 23 s (bands at 169 k-points) on 4 vCPUs (Intel Xeon), summing to 55 s.", "Together these used 12 vCPU-minutes."]}}